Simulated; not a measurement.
{"formula": "CaCu2O4", "space_group": "Pmna", "property": "orbital make-up of the electronic states", "method": {"name": "r²SCAN, with Löwdin's projections of the states", "program": "our DFT code", "known_error": "In our tests on 61 crystals, our DFT code and VASP agreed within 0.05 eV on a centre and 1 point on a share nine times in ten, but another choice of orbitals often changes a share by 10 to 60% of itself, and typically moves a centre by 0.1 eV, or by 0.3 for an early metal's d and 0.7 for a metal's p."}, "notes": ["Our DFT code projects the states on free atoms' orbitals, made orthogonal by Löwdin's method, and our own script averages over energy, so counts and shares are approximate.", "A shell's centre is the mean energy of the middle 80% of its filled states, over all its element's atoms, and its marks are the means around their 10% and 90% points. Its count includes its share of the bonds, so a formally empty shell has one too.", "What a shell has below the lowest energy that is counted, as in the 2s bands of N, O and F, is left out, so its count can be short.", "Energies are from the valence-band top, and states are counted down to −12 eV. A shell may have gaps between its marks, so its centre is a mean and needn't be a level. Weight in a distant band can pull a mark far out, and the centre too.", "The shares of the highest filled and the lowest empty state are means over any states that are degenerate with them. Those within 0.3 eV can differ, since a flatter band nearby can outweigh that state.", "The rest of the states lies in shells that aren't named, such as most elements' outer s, or in no orbital, as between the atoms. Most metals' empty p shells aren't projected on, so their neighbours' counts and shares take in part of that weight.", "The empty d shell of Ca is projected on for the shares, and not for the counts.", "The d shell of Ca is wide enough to take in part of the neighbours' states, so its weight in the filled states can be too high.", "The remaining notes are on the crystal's structure and ground state.", "In our tests on oxides and fluorides of Cu or Ag that is beyond divalent, the gap in r²SCAN was typically 45 to 65% narrower than HSE06's, which may itself be too wide."], "structure": {"cell": {"a": 5.255, "b": 3.939, "c": 8.232}, "sites": [["Ca", "2a", 0, 0, 0], ["Cu", "4h", 0, 0.3242, 0.3596], ["O", "4f", 0.2681, 0.5, 0], ["O", "4g", 0.25, 0.0998, 0.25]], "relaxed_in": "r²SCAN", "starting_structure": "a calculated one from the Alexandria database"}, "values": {"filled_shells": {"Cu 3d": {"electrons_per_atom": 9.0, "centre_eV": -2.9, "lower_mark_eV": -5.2, "upper_mark_eV": -0.9}, "O 2p": {"electrons_per_atom": 5.0, "centre_eV": -2.5, "lower_mark_eV": -5.3, "upper_mark_eV": -0.4}}, "shares_within_0.3_eV_of_the_valence_band_top_percent": {"O 2p": 70, "Cu 3d": 27, "Ca 3d": 2, "the rest": 2}, "shares_within_0.3_eV_of_the_conduction_band_bottom_percent": {"O 2p": 49, "Cu 3d": 42, "Ca 3d": 2, "the rest": 7}, "shares_of_the_highest_filled_state_percent": {"O 2p": 73, "Cu 3d": 25, "the rest": 2}, "shares_of_the_lowest_empty_state_percent": {"Cu 3d": 44, "O 2p": 44, "Ca 3d": 4, "the rest": 8}}, "ground_state": {"method": "r²SCAN", "program": "our DFT code", "energy_above_hull_meV_per_atom": 47, "magnetic_order": "none"}, "notes_on_the_results": {"notes": ["The remaining notes are on the crystal's structure and ground state.", "The crystal lies 47 meV per atom above another structure of this formula, one from the Materials Project in space group I4_1/a."]}, "run_times": {"this_property": ["Our DFT code, r²SCAN single point with density of states, 2 runs (14 atoms, 105 k-points, 1,078-point k-mesh for the density of states): 14 to 16 s each on 16 vCPUs (AMD EPYC).", "Of these, the runs added for the analysis of the shells (methods run: r²SCAN) used 3.7 vCPU-minutes.", "Of these, the runs added for the analysis of the band edges (methods run: r²SCAN) used 4.3 vCPU-minutes.", "A calculation may also rest on runs that weren't added for it."]}}